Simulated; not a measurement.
{"formula": "AuGe2S2", "space_group": "C2/m", "property": "lattice thermal conductivity", "of": {"temperature_K": 600}, "method": {"name": "the phonons' Boltzmann equation by relaxation times, with three-phonon and isotope scattering but none by electrons, and wave-like tunnelling between branches, on forces from r²SCAN+rVV10", "program": "The DFT code and phono3py 4.13, with our own scripts for the force constants", "known_error": "In our tests near 300 K, some in PBEsol, crystals that were too anharmonic for this method or had imaginary modes came out at 0.3 to 4 times the measured value."}, "notes": ["The crystal is taken as perfectly ordered, and any mixing of its elements on one kind of site, as in a solid solution, would usually lower the conductivity, and greatly if their masses differ widely.", "An element's sites are numbered in the order in which the structure lists them.", "The supercells' electrons are smeared by 0.2 eV, which weakens any anomaly that comes from the Fermi surface.", "Wavevectors q are in the reciprocal axes of the conventional cell.", "The values leave out spin–orbit coupling."], "caution": "Some of these results are doubtful; see the notes after them.", "structure": {"cell": {"a": 21.173, "b": 3.397, "c": 5.98, "beta": 102.07}, "sites": [["Au", "4i", 0.2251, 0, 0.3044], ["Ge", "4i", 0.1172, 0, 0.4096], ["Ge", "4i", 0.3133, 0, 0.0701], ["S", "4i", 0.1097, 0, 0.7981], ["S", "4i", 0.4491, 0, 0.7237]], "relaxed_in": "r²SCAN+rVV10", "starting_structure": "a calculated one from the Alexandria database"}, "values": {"conductivity_W_per_m_K": null}, "ground_state": {"method": "r²SCAN+rVV10", "program": "dft", "energy_above_hull_meV_per_atom": 54, "magnetic_order": "none"}, "notes_on_the_results": {"notes": ["The conductivity isn't settled, since the fitted force constants give imaginary phonons, among them a long sound wave of 5i cm⁻¹ at q = (0, 0, 1/9) (in the Brillouin zone of C2/m), moving the atoms mostly along b, with 49% of its kinetic energy on Au, 35% on Ge (18% on Ge2 and 17% on Ge1) and 15% on S, which may be the fit's error or a real instability.", "With the imaginary modes simply left out, phono3py gives 1.0 W/(m K) at 600 K, as a mean over directions, with principal values from 0.30 to 1.9. That is by relaxation times and tunnelling, and without four-phonon scattering. It may be far off, and counts as no value. In our test in DFT, five real crystals with modes of up to 110i cm⁻¹ came out at 0.3 to 1.9 times their measured conductivities.", "In r²SCAN+rVV10 the crystal has no gap, or one of under 0.1 eV. Heat that electrons carry, which is most of a good metal's, is left out, and so is their scattering of phonons. In our test, InAs, InSb and black phosphorus, whose calculated gaps are under 0.1 eV, came within 13% of their measured conductivities. Cu, TiC and θ-TaN came within 15% of the lattice's part in published calculations that have that scattering, but W was 4 times as high. Al was about 2 to 3.5 times as high as published even without it. TiN, HfN, TaC and NbC, which were checked for their high values, were 4 to 9 times as high as published lattice parts.", "Its harmonic spectrum, by frozen waves, leaves it unsettled whether any mode is imaginary. The lowest came out at 7i cm⁻¹ at q = (1/8, 1/8, 0)."]}, "run_times": {"this_property": ["Drawing of randomly displaced supercells: 1 s on 4 vCPUs (Intel Xeon).", "r²SCAN+rVV10 single point, 146 runs: from 14 s (30 atoms, 32 k-points) to 82 s (50 atoms, 3×3×3 k-mesh) on 16 vCPUs (AMD EPYC), summing to 66 min.", "phono3py, harmonic phonons, after a fit of force constants to given forces (10 atoms, 918 q-points): 60 s on 16 vCPUs (AMD EPYC).", "phono3py, phonon Boltzmann transport by relaxation times with three-phonon scattering, after a fit of force constants to given forces (10 atoms, 918 q-points): 3.7 min on 16 vCPUs (AMD EPYC).", "Together these used 19 vCPU-hours."]}}